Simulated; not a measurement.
{"material": "amorphous SiO₂/largely crystalline HfO₂ with an oxide layer of 75% P and 25% Dy", "family": "dipole layers between amorphous silica and largely crystalline hafnia", "design": {"dopant": "Dy", "codopant": "P", "share": 75}, "added_cations_1e14_per_cm2": {"Dy": 1.81, "P": 5.44}, "method": "Learned potentials made this structure. NEP89 quenched the two films, and PET-MAD relaxed them, and then, with every mass set to 25 u, melted the middle of the stack at 5000 K, held it at 3200 K for 4.5 ps, cooled it to 1400 K in 9 ps and then to 100 K, and relaxed it. r²SCAN in our DFT code at 500 eV (PAW, Γ point, dipole correction) then relaxed it for up to 12 steps, towards 0.12 eV/Å. Atoms tagged 0 stayed where the potentials put them, and those tagged 2 moved as one body. The undoped stacks' and crystalline oxides' values were calculated beforehand in our DFT code, with the same PAW files. A threshold shift is the vacuum step of a blank, which is the same stack with a layer of HfO₂, less this stack's. The learned potential is poor for open 4f shells, so it melted Y in place of Dy, and only the DFT relaxation tells the two apart. There Dy is trivalent, with its 4f electrons held in the core, so their levels are left out of the gap. In trials with P alone, no chain of bonds joined the silica to the hafnia in 3 of 16 cells. The shift of such a cell is that of two separate faces with the oxide between them, and not of a bonded gate stack.", "check_against_measurements": "This method missed its check: for six elements, differences between mean shifts were 0.32 V off, where 0.25 was allowed and predicting no change gives 0.44. That supports a large change's direction, and not its size. The other quantities are unchecked. Measured with Dy alone, in other stacks: about −0.25 V from a 1 nm cap, of which an unknown share reached the interface (Van Elshocht et al., Journal of Vacuum Science and Technology B 27, 209, 2009). No measured shift was compared for P.", "limits": "There is no silicon channel, gate metal or fixed charge, and the layer was put at the interface by hand. The potentials have no explicit long-range electrostatics. PET-MAD's energies favour large dipoles more than r²SCAN's do, so it probably exaggerates differences between layers. The slab's free faces can set its gap. The melt's height is fixed by an assumed volume for each oxide, which the added thickness mostly repeats.", "note": "This is one small glass. Its step scatters from glass to glass by 0.6 to 1.2 V, depending on the layer, so only the mean of many is a prediction. A state's shares are as our DFT code divides it among the atoms, and another division would give other shares.", "caution": "Some of these results are doubtful; see the notes after them.", "zero_of_the_shifts": "The blank only adds HfO₂ to HfO₂, which should shift nothing, yet its vacuum step lies 0.26 ± 0.05 V from that of the stack with no layer, for an unknown cause. So the zero of these shifts is unsure by about that much, and those from the blank were mostly more negative than the measured ones.", "threshold_shift_of_all_cells_V": {"mean": -0.463, "standard_error": 0.103, "cells": 126, "mean_from_the_stack_with_no_layer": -0.189}, "r2SCAN": {"vacuum_step_hafnia_less_silica_eV": -1.614, "slab_gap_eV": 3.978, "highest_filled_state_shares": {"O": 0.97, "Si": 0.0, "Hf": 0.01, "P": 0.01, "Dy": 0.0}, "lowest_empty_state_shares": {"O": 0.42, "Si": 0.0, "Hf": 0.58, "P": 0.0, "Dy": 0.0}, "threshold_shift_V": 0.607, "largest_force_left_eV_per_angstrom": 0.061, "dopants": {"Dy": {"effective_coordination_number": 4.77, "oxygen_bond_angstrom": 2.214, "share_of_its_oxygens_on_Si": 0.0, "share_of_its_oxygens_on_Hf": 0.5}, "P": {"effective_coordination_number": 3.93, "oxygen_bond_angstrom": 1.537, "share_of_its_oxygens_on_Si": 0.04, "share_of_its_oxygens_on_Hf": 0.71}}, "Si_O_Si_bridges": 47, "oxygens_on_one_Si": 2, "O_O_bonds": 0}, "structure_from_the_learned_potentials": {"cell_angstrom": [10.5, 10.5, 30.0], "elements": "O Si O Si O O O O O O Si O Si O O O O Si O Si O O O Si O O Si O O O O Si Si Si O O Si O Si O O O O O O O Si Si Si O Si O Si Si O Si O O O O Si O Si Si O O O O O O Si O O Hf O O Hf Hf Hf Hf O Hf O O Hf O Hf Hf Hf Hf O Hf O O O Hf O O Hf Hf O O O O O O O O O O O Hf Hf O O O O O Hf O Hf Hf O Hf Hf O O O Hf O O O O O O O Hf O O O O O O O P O O O O O O O O O Dy O O P O P P P O Dy P O O O O O", "tags": "01110011101001001010010001100110000011100011000111010000011110111111101121121222211212222111122112211222212212121121222121121112222112111112121111111111111111111111111111", "positions_angstrom": [[3.092, 1.121, 7.589], [0.279, 8.702, 11.38], [5.356, 5.868, 9.783], [5.83, 9.073, 10.814], [2.183, 6.984, 5.798], [3.866, 6.94, 7.839], [1.725, 2.206, 9.606], [10.203, 8.221, 9.925], [2.779, 0.813, 11.567], [9.058, 6.115, 8.507], [2.818, 9.904, 10.746], [5.565, 9.463, 7.431], [1.804, 0.98, 8.555], [0.138, 5.736, 10.484], [3.583, 2.873, 5.775], [0.832, 9.074, 6.436], [9.36, 1.537, 9.99], [8.568, 6.41, 6.997], [1.988, 10.107, 9.369], [7.041, 9.083, 7.992], [3.903, 4.361, 8.072], [10.355, 7.54, 12.43], [1.005, 6.893, 8.11], [4.42, 4.039, 6.558], [9.868, 6.897, 6.107], [5.631, 7.726, 11.644], [6.803, 1.24, 11.787], [9.535, 0.22, 5.428], [8.294, 2.97, 8.058], [0.473, 2.095, 11.948], [4.332, 9.524, 10.392], [8.001, 0.454, 5.961], [0.483, 0.132, 6.163], [3.167, 1.306, 5.984], [6.786, 10.088, 5.223], [8.024, 4.979, 6.374], [2.901, 5.048, 11.636], [7.004, 5.647, 11.925], [8.081, 4.549, 12.359], [7.524, 7.674, 7.239], [7.779, 2.079, 5.782], [0.487, 0.898, 7.61], [6.859, 8.869, 9.567], [7.116, 4.411, 16.518], [7.997, 10.326, 7.49], [5.934, 3.531, 6.765], [3.774, 6.914, 6.194], [8.161, 2.607, 9.701], [1.928, 2.158, 11.221], [1.914, 8.775, 11.478], [7.532, 3.424, 6.706], [4.367, 5.44, 12.188], [3.947, 5.738, 8.945], [5.308, 9.598, 5.834], [4.627, 8.132, 5.482], [0.841, 7.464, 6.586], [4.285, 0.281, 5.416], [6.794, 1.84, 10.235], [6.537, 10.151, 11.754], [10.121, 10.118, 11.75], [9.704, 1.168, 11.544], [4.343, 5.45, 5.73], [10.359, 6.738, 9.257], [5.586, 6.148, 11.383], [8.294, 3.744, 10.922], [1.692, 5.624, 12.542], [2.77, 3.436, 11.686], [2.817, 5.641, 10.106], [8.336, 1.424, 12.391], [1.712, 0.873, 5.352], [0.184, 5.983, 12.097], [5.713, 1.864, 12.773], [3.842, 3.105, 22.77], [4.59, 6.876, 15.996], [3.192, 1.922, 15.576], [9.043, 8.351, 24.725], [9.16, 9.95, 20.716], [10.34, 3.1, 24.353], [2.428, 8.352, 23.252], [5.092, 3.1, 24.354], [6.563, 10.1, 22.962], [4.876, 1.483, 14.542], [5.113, 8.083, 20.308], [9.092, 6.599, 22.767], [6.717, 1.576, 19.486], [9.043, 1.353, 24.724], [10.34, 6.6, 24.352], [10.341, 10.099, 24.354], [7.677, 1.35, 23.249], [9.218, 6.778, 20.622], [7.984, 1.072, 20.988], [3.994, 3.255, 20.507], [1.375, 1.225, 17.208], [9.092, 10.099, 22.767], [3.794, 8.353, 24.728], [1.508, 8.594, 19.568], [3.271, 5.708, 16.568], [3.793, 4.857, 24.729], [2.427, 4.853, 23.253], [3.792, 6.544, 20.653], [1.812, 9.142, 14.715], [0.984, 4.85, 24.775], [3.793, 1.354, 24.727], [9.043, 4.852, 24.725], [1.315, 6.602, 22.964], [2.519, 6.858, 19.139], [9.094, 3.101, 22.766], [6.236, 8.35, 24.773], [8.032, 3.462, 19.35], [6.565, 3.1, 22.964], [0.494, 8.911, 17.605], [5.091, 10.1, 24.354], [4.289, 10.086, 20.633], [7.862, 8.36, 21.104], [6.236, 1.35, 24.775], [5.514, 3.08, 18.833], [1.314, 3.101, 22.965], [1.314, 10.102, 22.965], [7.678, 4.85, 23.249], [10.356, 2.495, 19.912], [2.427, 1.352, 23.253], [6.504, 4.849, 18.493], [2.862, 10.152, 19.207], [7.677, 8.351, 23.25], [6.607, 8.174, 18.919], [2.758, 4.829, 21.175], [5.127, 1.507, 20.818], [3.842, 10.102, 22.769], [5.091, 6.6, 24.353], [6.564, 6.6, 22.962], [3.843, 6.603, 22.769], [9.651, 4.806, 20.696], [7.623, 6.324, 19.442], [0.985, 8.351, 24.777], [10.14, 4.344, 18.272], [2.615, 1.486, 21.069], [1.578, 1.452, 19.327], [0.319, 10.428, 19.773], [2.756, 8.445, 21.179], [0.985, 1.35, 24.777], [0.022, 8.277, 20.978], [6.236, 4.849, 24.775], [5.712, 6.684, 17.79], [10.406, 6.934, 18.809], [9.76, 7.972, 17.814], [6.684, 9.146, 17.079], [2.647, 3.192, 18.997], [3.832, 7.653, 14.192], [7.598, 0.924, 17.772], [8.758, 8.755, 18.798], [9.547, 5.077, 12.777], [0.811, 1.553, 14.866], [5.124, 5.106, 20.127], [5.974, 5.842, 14.852], [0.22, 10.161, 15.712], [3.792, 8.8, 16.285], [5.424, 3.394, 15.036], [6.528, 4.435, 15.076], [4.026, 10.175, 14.132], [7.287, 10.473, 16.586], [1.714, 2.156, 15.94], [9.58, 3.757, 19.537], [1.439, 3.592, 16.256], [1.777, 4.987, 17.895], [3.325, 8.973, 14.799], [8.565, 10.271, 15.803], [9.151, 7.478, 16.58], [6.237, 0.675, 15.703], [6.018, 10.142, 19.451], [7.541, 4.072, 13.899]]}, "structure_after_r2SCAN": {"cell_angstrom": [10.5, 10.5, 30.0], "elements": "O Si O Si O O O O O O Si O Si O O O O Si O Si O O O Si O O Si O O O O Si Si Si O O Si O Si O O O O O O O Si Si Si O Si O Si Si O Si O O O O Si O Si Si O O O O O O Si O O Hf O O Hf Hf Hf Hf O Hf O O Hf O Hf Hf Hf Hf O Hf O O O Hf O O Hf Hf O O O O O O O O O O O Hf Hf O O O O O Hf O Hf Hf O Hf Hf O O O Hf O O O O O O O Hf O O O O O O O P O O O O O O O O O Dy O O P O P P P O Dy P O O O O O", "tags": "01110011101001001010010001100110000011100011000111010000011110111111101121121222211212222111122112211222212212121121222121121112222112111112121111111111111111111111111111", "positions_angstrom": [[3.092, 1.121, 7.589], [0.342, 8.668, 11.366], [5.384, 5.86, 9.722], [5.867, 9.016, 10.814], [2.183, 6.984, 5.798], [3.866, 6.94, 7.839], [1.758, 2.214, 9.586], [10.198, 8.217, 9.934], [2.775, 0.784, 11.559], [9.058, 6.115, 8.507], [2.857, 9.882, 10.723], [5.565, 9.463, 7.431], [1.804, 0.98, 8.555], [0.194, 5.744, 10.471], [3.583, 2.873, 5.775], [0.832, 9.074, 6.436], [9.428, 1.401, 9.919], [8.568, 6.41, 6.997], [2.015, 10.107, 9.357], [7.041, 9.083, 7.992], [3.903, 4.361, 8.072], [10.433, 7.519, 12.438], [1.005, 6.893, 8.11], [4.42, 4.039, 6.558], [9.868, 6.897, 6.107], [5.704, 7.655, 11.619], [6.87, 1.162, 11.661], [9.535, 0.22, 5.428], [8.294, 2.97, 8.058], [0.478, 2.124, 11.863], [4.38, 9.507, 10.402], [8.001, 0.454, 5.961], [0.483, 0.132, 6.163], [3.167, 1.306, 5.984], [6.786, 10.088, 5.223], [8.024, 4.979, 6.374], [2.974, 5.012, 11.635], [7.12, 5.573, 11.749], [8.196, 4.475, 12.184], [7.524, 7.674, 7.239], [7.779, 2.079, 5.782], [0.487, 0.898, 7.61], [6.881, 8.843, 9.557], [7.378, 4.214, 16.166], [7.997, 10.326, 7.49], [5.934, 3.531, 6.765], [3.774, 6.914, 6.194], [8.249, 2.497, 9.626], [1.955, 2.148, 11.197], [1.976, 8.707, 11.406], [7.532, 3.424, 6.706], [4.477, 5.333, 12.129], [3.947, 5.738, 8.945], [5.308, 9.598, 5.834], [4.627, 8.132, 5.482], [0.841, 7.464, 6.586], [4.285, 0.281, 5.416], [6.879, 1.731, 10.114], [6.608, 10.077, 11.751], [10.244, 10.098, 11.809], [9.766, 1.119, 11.493], [4.343, 5.45, 5.73], [10.361, 6.737, 9.253], [5.668, 6.084, 11.317], [8.433, 3.648, 10.796], [1.765, 5.594, 12.54], [2.817, 3.403, 11.677], [2.848, 5.64, 10.123], [8.378, 1.363, 12.3], [1.712, 0.873, 5.352], [0.261, 5.963, 12.086], [5.715, 1.848, 12.52], [4.137, 2.882, 22.216], [4.748, 6.672, 15.637], [3.199, 1.768, 15.072], [9.338, 8.129, 24.171], [9.436, 9.733, 20.163], [10.634, 2.878, 23.799], [2.723, 8.13, 22.698], [5.386, 2.878, 23.8], [6.858, 9.878, 22.408], [4.956, 1.327, 14.252], [5.387, 7.864, 19.85], [9.387, 6.377, 22.213], [6.959, 1.339, 18.976], [9.337, 1.131, 24.17], [10.634, 6.377, 23.798], [10.636, 9.877, 23.8], [7.971, 1.128, 22.695], [9.514, 6.56, 20.075], [8.243, 0.827, 20.448], [4.238, 3.02, 19.966], [1.45, 1.045, 16.716], [9.386, 9.877, 22.213], [4.088, 8.131, 24.174], [1.788, 8.394, 18.989], [3.461, 5.435, 16.107], [4.088, 4.635, 24.175], [2.722, 4.631, 22.699], [4.05, 6.327, 20.106], [1.999, 8.979, 14.333], [1.278, 4.628, 24.221], [4.088, 1.131, 24.173], [9.338, 4.63, 24.172], [1.609, 6.38, 22.41], [2.791, 6.654, 18.585], [9.388, 2.878, 22.212], [6.531, 8.127, 24.219], [8.246, 3.209, 18.934], [6.86, 2.878, 22.41], [0.729, 8.675, 17.052], [5.386, 9.877, 23.8], [4.537, 9.866, 20.094], [8.144, 8.144, 20.555], [6.53, 1.128, 24.222], [5.737, 2.844, 18.336], [1.609, 2.878, 22.412], [1.609, 9.88, 22.411], [7.972, 4.628, 22.695], [10.587, 2.254, 19.443], [2.721, 1.13, 22.699], [6.742, 4.629, 18.083], [3.119, 9.963, 18.654], [7.971, 8.129, 22.696], [6.868, 7.946, 18.455], [2.999, 4.617, 20.616], [5.384, 1.273, 20.307], [4.137, 9.88, 22.215], [5.385, 6.378, 23.799], [6.858, 6.378, 22.408], [4.138, 6.381, 22.215], [9.898, 4.58, 20.198], [7.888, 6.088, 18.962], [1.28, 8.129, 24.223], [10.3, 4.071, 17.776], [2.874, 1.268, 20.526], [1.809, 1.245, 18.797], [0.574, 10.203, 19.199], [3.016, 8.235, 20.62], [1.28, 1.128, 24.223], [0.314, 8.057, 20.408], [6.53, 4.627, 24.221], [5.889, 6.447, 17.41], [10.682, 6.651, 18.232], [10.025, 7.7, 17.255], [6.9, 8.875, 16.597], [2.868, 2.98, 18.454], [3.986, 7.462, 13.855], [7.886, 0.628, 17.3], [9.036, 8.462, 18.268], [9.609, 5.04, 12.712], [0.806, 1.382, 14.415], [5.389, 4.857, 19.698], [6.144, 5.63, 14.549], [0.319, 9.945, 15.194], [3.928, 8.596, 15.956], [5.55, 3.197, 14.873], [6.666, 4.216, 14.794], [4.227, 9.972, 13.809], [7.46, 10.224, 16.103], [1.729, 1.996, 15.456], [9.796, 3.506, 19.066], [1.481, 3.434, 15.762], [1.931, 4.78, 17.423], [3.501, 8.784, 14.463], [8.658, 10.024, 15.207], [9.412, 7.226, 16.018], [6.344, 0.479, 15.365], [6.248, 9.91, 18.929], [7.612, 3.817, 13.605]]}, "notes_on_the_results": {"known_limit": "Where our DFT code holds a lanthanide's 4f shell in the core, it uses pslibrary's PAW files with an added f projector. That projector was set by agreement with VASP, so a repeat in VASP isn't wholly independent. "}, "run_times": ["melt and quench of 2 cells with the learned potential PET-MAD, 64 runs (170 atoms): 3,767 to 6,128 s each on 4 vCPUs (AMD EPYC).", "r²SCAN relaxation in our DFT code, 128 runs (170 atoms): 126 to 942 s each on 16 vCPUs (AMD EPYC, Intel Xeon).", "HSE06 single point in our DFT code, 4 runs (170 atoms): 458 to 932 s each on 16 vCPUs (AMD EPYC, Intel Xeon)."]}